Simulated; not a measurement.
{"formula": "WP", "space_group": "P-6m2", "property": "electric field gradients and quadrupole couplings", "method": {"name": "r²SCAN", "program": "dft", "known_error": "In our tests on 74 crystals, 83 quadrupole couplings of various elements lay typically 10% from the measured ones, and within 25% four times in five, though small ones can be far off."}, "notes": ["The gradients are for atoms at rest. Vzz is the tensor's principal value of largest size.", "Spin–orbit coupling is left out, which can move the gradients at and beside W. In our tests it moved some heavy elements' by next to nothing, and Bi's in Bi₂Se₃ by over half.", "We haven't compared a gradient at W with measurement, so the known error doesn't cover it."], "caution": "Some of these results are doubtful; see the notes after them.", "structure": {"cell": {"a": 3.232, "c": 3.195}, "sites": [["W", "1a", 0, 0, 0], ["P", "1d", "1/3", "2/3", 0.5]], "relaxed_in": "r²SCAN", "starting_structure": "a calculated one from the Alexandria database"}, "values": {"sites": {"W": {"Vzz_1e21_V_per_m2": -2.12, "asymmetry": 0.0}, "P": {"Vzz_1e21_V_per_m2": -0.22, "asymmetry": 0.0, "Vzz_axis": "along c"}}}, "ground_state": {"method": "r²SCAN", "program": "dft", "energy_above_hull_meV_per_atom": 0, "magnetic_order": "none"}, "notes_on_the_results": {"notes": ["By Löwdin's projections, P's p orbital along the axis of Vzz holds 1.21 electrons, and the two across it 1.19 each on average. These counts move charge from anions to cations, so they compare only between sites with like neighbours, and to about 0.03 electron. In our tests an imbalance of under 0.2 electron followed the gradient poorly.", "At W, a coarser mesh of k-points may change the gradient by up to a quarter, or by 0.04 × 10²¹ V/m² where it is small.", "The remaining notes are on the crystal's structure and ground state.", "An estimate puts this formula's other structure higher. It rests on a stored DFT result in the DFT code's r²SCAN."]}, "run_times": {"this_property": ["r²SCAN single point with electric field gradients, 2 runs (2 atoms): 10 s (16,250 k-points) and 23 s (35×35×35 k-mesh) on 4 vCPUs (AMD EPYC).", "r²SCAN single point (2 atoms, 21×21×21 k-mesh): 9 s on 4 vCPUs (AMD EPYC).", "Together these used 2.8 vCPU-minutes."]}}